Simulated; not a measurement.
{"formula": "Y2NiAu", "space_group": "Amm2", "property": "electric field gradients and quadrupole couplings", "method": {"name": "r²SCAN", "program": "our DFT code", "known_error": "These runs use's own PAW data, which differ from the ground state's."}, "notes": ["The gradients are for atoms at rest. Vzz is the tensor's principal value of largest size. A coupling is the size of eQVzz/h, for the isotope's tabulated quadrupole moment Q (Stone, IAEA, INDC(NDS)-0833, 2021). A site's number counts its element's sites in the structure's order.", "Spin–orbit coupling is left out, which can move the gradients at and beside Au. In our tests it moved some heavy elements' by next to nothing, and Bi's in Bi₂Se₃ by over half."], "caution": "Some of these results are doubtful; see the notes after them.", "structure": {"cell": {"a": 4.461, "b": 3.803, "c": 10.409}, "sites": [["Y", "2a", 0, 0, 0], ["Y", "2b", 0.5, 0, 0.2798], ["Ni", "2a", 0, 0, 0.7205], ["Au", "2b", 0.5, 0, 0.5641]], "relaxed_in": "r²SCAN", "starting_structure": "a calculated one from the Alexandria database"}, "values": {"sites": {"Y1": {"Vzz_1e21_V_per_m2": 2.38, "asymmetry": 0.26}, "Y2": {"Vzz_1e21_V_per_m2": 0.51, "asymmetry": 0.48}, "Ni": {"Vzz_1e21_V_per_m2": -2.44, "asymmetry": 0.06, "isotope": "61Ni", "quadrupole_coupling_size_MHz": 9.55, "highest_NQR_line_MHz": 4.78}, "Au": {"Vzz_1e21_V_per_m2": -23.6, "asymmetry": 0.61, "Vzz_axis": "along a", "isotope": "197Au", "quadrupole_coupling_size_MHz": 313, "highest_NQR_line_MHz": 166}}}, "ground_state": {"method": "r²SCAN", "program": "our DFT code", "energy_above_hull_meV_per_atom": 26, "magnetic_order": "none"}, "notes_on_the_results": {"notes": ["By Löwdin's projections in our DFT code, Au's d orbitals hold 9.56 electrons, and dxy + dx²−y² − (dxz + dyz)/2 − dz² is 0.00, with z along the axis of Vzz. These counts move charge from anions to cations, so they compare only between sites with like neighbours, and to about 0.03 electron. A positive imbalance makes Vzz more positive, but uneven p orbitals, which aren't counted, often outweigh it.", "The gradient at Au is less sure than the known error says. Those of linear gold(I) were 11 to 38% too small, and those of square-planar gold(III) up to 1.9 mm/s off, most of all where the measured one is near zero.", "The gradient at Ni is less sure than the known error says. In our repeats of gradients over 0.3 × 10²¹ V/m² that passed our other checks, our DFT code's and VASP's sizes differed by over a quarter at 17 of 48 sites of Ni, against 4% of the sites of most other elements.", "At Y1, Y2 and Ni, a coarser mesh of k-points may change the gradient by up to a quarter, or by 0.04 × 10²¹ V/m² where it is small."]}, "run_times": {"this_property": ["Our DFT code, r²SCAN single point with electric field gradients (4 atoms, 11,520 k-points): 2.2 min on 4 vCPUs (Intel Xeon).", "Our DFT code, r²SCAN single point with electric field gradients on a coarser k-mesh as a check (4 atoms, 4,374 k-points): 70 s on 4 vCPUs (Intel Xeon).", "Our DFT code, r²SCAN single point (4 atoms, 2,352 k-points): 61 s on 4 vCPUs (AMD EPYC).", "Together these used 17 vCPU-minutes."]}}